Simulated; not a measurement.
{"formula": "Gd(NO3)3", "space_group": "P2_1/c", "property": "electric field gradients and quadrupole couplings", "method": {"name": "r²SCAN+rVV10", "program": "dft", "known_error": "In our tests on 74 crystals, none a known magnet or with a U, 83 quadrupole couplings lay typically 10% from the measured ones, but small ones can be far off, and in four salts with nearly degenerate d orbitals Fe's Mössbauer splittings were mostly 1.6 to 3 times too large."}, "notes": ["The gradients are for atoms at rest. Vzz is the tensor's principal value of largest size. A coupling is the size of eQVzz/h, for the isotope's tabulated quadrupole moment Q (Stone, IAEA, INDC(NDS)-0833, 2021). A site's number counts its element's sites in the structure's order.", "Spin–orbit coupling is left out, which can move the gradients at and beside Gd. In our tests it moved some heavy elements' by next to nothing, and Bi's in Bi₂Se₃ by over half.", "The gradient at Gd is less sure than the known error says: in our tests on three metals, Gd's was 0.4 to 1.6 times the measured one.", "The gradients are those of the magnetic state, whose order, uneven filling of the orbitals or slight distortion can give a site a gradient or an asymmetry that the structure's symmetry forbids. Where it makes a site's atoms differ, the largest is given. An NQR line leaves out the hyperfine field of that order, which would split it.", "The remaining notes are on the crystal's structure and ground state.", "The gap in r²SCAN+rVV10 is typically 20 to 30% too narrow, by our tests.", "r²SCAN+rVV10 can choose the wrong magnetic order, or give one to a crystal that really has none."], "caution": "Some of these results are doubtful; see the notes after them.", "values": {"sites": {"Gd": {"Vzz_1e21_V_per_m2": -6.56, "asymmetry": 0.67, "isotope": "155Gd", "quadrupole_coupling_size_MHz": 201, "highest_NQR_line_MHz": 108}, "N1": {"Vzz_1e21_V_per_m2": -0.52, "asymmetry": 0.97, "Vzz_axis": "at 88° to its shortest bond (to O)", "isotope": "14N", "quadrupole_coupling_size_MHz": 0.257, "highest_NQR_line_MHz": 0.255}, "N2": {"Vzz_1e21_V_per_m2": 0.66, "asymmetry": 0.88, "Vzz_axis": "at 13° to its shortest bond (to O)", "isotope": "14N", "quadrupole_coupling_size_MHz": 0.325, "highest_NQR_line_MHz": 0.315}, "N3": {"Vzz_1e21_V_per_m2": 0.87, "asymmetry": 0.37, "Vzz_axis": "towards a neighbouring O", "isotope": "14N", "quadrupole_coupling_size_MHz": 0.431, "highest_NQR_line_MHz": 0.364}, "O1": {"Vzz_1e21_V_per_m2": 20.9, "asymmetry": 0.7, "isotope": "17O", "quadrupole_coupling_size_MHz": 13.0, "highest_NQR_line_MHz": 3.61}, "O2": {"Vzz_1e21_V_per_m2": 21.2, "asymmetry": 0.66, "isotope": "17O", "quadrupole_coupling_size_MHz": 13.2, "highest_NQR_line_MHz": 3.68}, "O3": {"Vzz_1e21_V_per_m2": 21.1, "asymmetry": 0.78, "isotope": "17O", "quadrupole_coupling_size_MHz": 13.0, "highest_NQR_line_MHz": 3.58}, "O4": {"Vzz_1e21_V_per_m2": 21.0, "asymmetry": 0.71, "isotope": "17O", "quadrupole_coupling_size_MHz": 13.0, "highest_NQR_line_MHz": 3.6}, "O5": {"Vzz_1e21_V_per_m2": 21.6, "asymmetry": 0.32, "isotope": "17O", "quadrupole_coupling_size_MHz": 13.3, "highest_NQR_line_MHz": 3.93}, "O6": {"Vzz_1e21_V_per_m2": 21.6, "asymmetry": 0.79, "isotope": "17O", "quadrupole_coupling_size_MHz": 13.4, "highest_NQR_line_MHz": 3.66}, "O7": {"Vzz_1e21_V_per_m2": 20.7, "asymmetry": 0.74, "isotope": "17O", "quadrupole_coupling_size_MHz": 12.8, "highest_NQR_line_MHz": 3.54}, "O8": {"Vzz_1e21_V_per_m2": 20.3, "asymmetry": 0.79, "isotope": "17O", "quadrupole_coupling_size_MHz": 12.6, "highest_NQR_line_MHz": 3.45}, "O9": {"Vzz_1e21_V_per_m2": 19.6, "asymmetry": 0.91, "isotope": "17O", "quadrupole_coupling_size_MHz": 12.2, "highest_NQR_line_MHz": 3.26}}}, "structure": {"cell": {"a": 10.909, "b": 6.173, "c": 9.68, "beta": 93.24}, "sites": [["Gd", "4e", 0.2385, 0.1763, 0.2107], ["N", "4e", 0.006, 0.1132, 0.6698], ["N", "4e", 0.2908, 0.7265, 0.1941], ["N", "4e", 0.3853, 0.2139, 0.9687], ["O", "4e", 0.0458, 0.236, 0.5796], ["O", "4e", 0.0758, 0.0716, 0.7749], ["O", "4e", 0.0988, 0.5367, 0.8442], ["O", "4e", 0.2231, 0.6827, 0.6019], ["O", "4e", 0.2666, 0.2272, 0.9564], ["O", "4e", 0.3159, 0.5309, 0.1862], ["O", "4e", 0.3341, 0.6621, 0.793], ["O", "4e", 0.4311, 0.1544, 0.0824], ["O", "4e", 0.4435, 0.238, 0.3686]], "relaxed_in": "r²SCAN+rVV10", "starting_structure": "a calculated one from the Materials Project"}, "ground_state": {"method": "r²SCAN+rVV10", "program": "dft", "energy_above_hull_meV_per_atom": 0, "magnetic_order": "antiferromagnetic", "kind_of_order_is_decided_in_this_method": false}, "notes_on_the_results": {"notes": ["By Löwdin's projections, N1's p orbital along the axis of Vzz holds 1.15 electrons, and the two across it 0.98 each on average; N2's p orbital along the axis of Vzz holds 0.99 electrons, and the two across it 1.06 each on average; N3's p orbital along the axis of Vzz holds 0.98 electrons, and the two across it 1.07 each on average. These counts move charge from anions to cations, so they compare only between sites with like neighbours, and to about 0.03 electron. In our tests an imbalance of under 0.2 electron followed the gradient poorly.", "Where the asymmetry is near 1, Vzz's sign and axis say little.", "The remaining notes are on the crystal's structure and ground state.", "The magnetic order is undecided, since the lowest states are too close to rank with confidence.", "The gap depends on the order: in r²SCAN+rVV10 and on the same k-points, another state, with a net moment of 3.5 μB per formula unit, has a gap that is 0.05 eV narrower."]}, "run_times": {"this_property": ["r²SCAN+rVV10 single point with electric field gradients (52 atoms, 60 k-points, spin-polarised): 2.2 min on 16 vCPUs (AMD EPYC).", "r²SCAN+rVV10 single point (52 atoms, 60 k-points, spin-polarised): 2.9 min on 16 vCPUs (AMD EPYC).", "Together these used 82 vCPU-minutes."]}}